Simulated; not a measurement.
{"fragment": "Si2Cl6", "formula": "Si2Cl6", "covered_by": "PF3*, 4 in the cell, or 3.2 a nm²", "face": "tetragonal MoSi₂(112)", "about": "Part of a network of reactions for the thermal atomic layer deposition of MoSi2 on itself. The slab was cut from the crystal at rev-vdW-DF2's lattice (a = 3.215, c = 7.867 Å), and is 8.3 Å thick, with its lowest 57% of atoms held and Si outermost. In rev-vdW-DF2 it had the lowest surface energy of 19 endings of 9 low-index faces that aren't polar, each in its smallest cell, at chemical potentials midway between those of the film's equilibria with its two neighbouring solids. In rev-vdW-DF2's tests of this slab with Cl, CO and an adatom, a finer k-mesh than the energies' moved an energy of adsorption by up to 0.02 eV (1.8%), a wider cell (where the site was the same) by 0.03 eV (2.3%), and more held layers by 0.09 eV (7.4%), where the percentages are of those energies' mean size. Its outer atoms shift off their symmetric places, in patterns that lie within 0.02 eV a cell of one another. The film is taken to be this form of the crystal, though it may grow in another, or be amorphous.", "method": "Plane-wave PAW DFT in our DFT code. rev-vdW-DF2 made the structures and vibrations, from starts that learned potentials proposed, and r²SCAN+rVV10, optB88-vdW and RPBE are single points on those structures. optB88-vdW is close kin to rev-vdW-DF2, so their agreement shows little. RPBE has no dispersion, so it binds large fragments too weakly, to the slab and to each other. A star marks what is adsorbed. Energies are electronic, with no zero-point energy unless they say so. PET-MAD ran with D3 dispersion. The slab is Mo24Si60, with its lowest 48 atoms held, in a cell of 1.24 nm² by 27.5 Å, with a dipole correction. Its k-mesh is 2×2 shifted for structures and 3×3 for energies, which are extrapolated from a Gaussian smearing of 0.2 eV. Each energy had a search for lower electronic states. rev-vdW-DF2's also tested for a magnet, and the other methods have spin only where it found one. In a bond or a structure the slab's atoms are marked (s) and the layer's (l), and z is from the slab's highest atom under the layer alone. Atoms count as bonded within 1.22 times the sum of their covalent radii plus 0.1 Å, and hollows of different stacking aren't told apart. Wavenumbers are with the slab held still, so by the reduced mass the stretch of a bond to one of its atoms is too low, by up to about half where that atom is much the lighter. The layer is held still too, so the stretch of a heavy atom's bond to one of its light atoms can be several times too low. The layer's copies are spectators, and whatever the equation names is added to them. Every structure has that same count, which stay whole on the slab but are arranged anew, and its energy is taken against the layer alone, as its own search arranged it, which needn't be the lowest way. What is added can squeeze the spectators into the rest of a small cell, which can cost more than on a wide face at this coverage. Only a metal atom that is added, bare or in a complex, may bond to spectators, and not if one of its ligands is their like. Any other bond to one counts as another species, and so as another step. Whether such a layer would form, or last at a process's temperature, isn't tested here.", "the_layer_alone_in_rev-vdW-DF2": {"copies_by_their_bonds": {"P to 1 Si": 3, "P to 1 Mo and 1 Si": 1}}, "known_errors": ["Against 9 binding energies of H, O and small molecules on Ru, Rh and Ir, derived from measurements, the mean absolute error was 0.33 eV (29% of the mean size) in rev-vdW-DF2, 0.49 (43%) in r²SCAN+rVV10, 0.33 (29%) in optB88-vdW and 0.29 (25%) in RPBE. In rev-vdW-DF2, all of them were too strong. RPBE's error is mostly that of NH₃ and two alkanes, which it binds too weakly or not at all. In rev-vdW-DF2, 7 differences between them of over 0.2 eV (0.61 on average) were 25% off, and 100% had the right sign. So rev-vdW-DF2 missed our pass mark (0.2 eV and 25%, with differences under 50% off and 85% right in sign). Trends between faces are barely tested. No measured case had a halogen, a precursor or a large ligand, or was on Mo or a compound.", "That check is of clean faces. Among spectators only two values were checked, water's binding among O on Ru and CO's barrier to burning among O on Rh (with 0.44 of a layer, against the measured 0.5), and the mean absolute error was 0.18 eV (20% of the mean size) in rev-vdW-DF2, 0.33 (37%) in r²SCAN+rVV10, 0.18 (21%) in optB88-vdW and 0.27 (30%) in RPBE. These are too few for a pass.", "A lower arrangement may exist. A fragment that is no step's reactant has seldom had such a start.", "Of 161 random states and tops on covered faces, a search twice as long from another seed found one lower by over 0.1 eV for 29 (18%), by 1.12 eV at most, and only a higher one for 25. It found one for 1 of the 2 that had none.", "In 14 random cases with no spin in the narrower cells, VASP's r²SCAN+rVV10 gave the saddles' heights over their two ends within 0.008 eV of this program's on average (1.0% of their mean size), and 0.04 eV at worst."], "search": "The learned potential PET-MAD relaxed 56 starts, and then 32 changes to the lowest. The starts brought the free molecule down onto the layer or into a hole in it, or took its poses from the clean face, so a lower form may lie behind a barrier. Some were set aside, as a spectator broke up (5 starts); a spectator rose out of contact with the slab (5 starts). Another learned potential relaxed the lowest again. DFT relaxed 5 of the proposed structures.", "reaction": "Si2Cl6(g) → Si2Cl6*", "its_energy_eV": {"covered": {"rev-vdW-DF2": -0.59, "r²SCAN+rVV10": -0.69, "optB88-vdW": -0.89, "RPBE": 0.85, "range": "1.74 eV, 230% of their mean size (0.30 eV without RPBE)", "signs": "differ, but only by RPBE's"}, "clean": {"rev-vdW-DF2": -0.58, "r²SCAN+rVV10": -0.6, "optB88-vdW": -0.73, "RPBE": 0.38}}, "rise_from_the_clean_face_eV": {"rev-vdW-DF2": -0.01, "r²SCAN+rVV10": -0.09, "optB88-vdW": -0.16, "RPBE": 0.47, "range": "0.63 eV, 345% of their mean size (0.15 eV without RPBE)", "signs": "differ, but only by RPBE's"}, "in_rev-vdW-DF2": {"bonded": "it lies clear of the slab", "bonded_on_the_clean_face": "no bond to the slab", "bonds_to_the_slab_Å": "none, and the nearest contact is 3.44 Å", "own_bonds_Å": {"Cl1–Si2": 2.06, "Si2–Cl3": 2.04, "Si2–Cl4": 2.05, "Si2–Si5": 2.35, "Si5–Cl6": 2.05, "Si5–Cl7": 2.05, "Si5–Cl8": 2.05}, "bader_charge_e": -0.0, "bader_charges_e": {"Cl1": -0.74, "Si2": 2.14, "Cl3": -0.7, "Cl4": -0.71, "Si5": 2.15, "Cl6": -0.72, "Cl7": -0.71, "Cl8": -0.71}, "work_function_eV": {"the_layer_alone": 4.5, "with_it": 4.38}, "wavenumbers_cm-1": "19 25 29 32 43 45 52 66 78 119 121 129 165 167 197 199 226 328 430 550 564 570 581 589", "to_the_nearest_spectators_Å": ["Cl3–F(l) 3.26", "Cl3–F(l) 3.33", "Cl1–P(l) 3.55"], "structure_Å": "Cl1 0.00 0.00 2.46; Si2 1.02 -0.93 4.00; Cl3 2.92 -1.34 3.37; Cl4 1.08 0.33 5.61; Si5 -0.08 -2.91 4.60; Cl6 -0.73 -3.92 2.94; Cl7 -1.70 -2.46 5.78; Cl8 1.22 -4.09 5.66; F(l) 5.96 -2.43 3.00; F(l) 5.26 0.64 2.08; P(l) -3.53 -0.13 2.09"}, "doubts": ["Some of these results are doubtful; see the notes after them."], "notes_on_the_results": {"doubts": ["In rev-vdW-DF2 2 of 5 starts of Si2Cl6* didn't stay as they were. The lowest of those bonded to a spectator, or changed or pushed off one, 0.08 eV below the given state, which may be short-lived."]}, "run_times": ["a search for a fragment's layers with the learned potential PET-MAD (112 atoms): 2,084 s on 16 vCPUs (AMD EPYC).", "anneals by molecular dynamics, and relaxations with a learned potential, and not DFT (100 atoms): 117 s on one shared H100.", "relaxations with a learned potential, and not DFT, 2 runs (100 to 108 atoms): 1 to 4 s each on one shared H100.", "rev-vdW-DF2 relaxation of a slab in our DFT code, 10 runs (100 to 108 atoms): 205 to 636 s each on 16 vCPUs (AMD EPYC, Intel Xeon).", "rev-vdW-DF2 single point on a slab in our DFT code, with a search for lower electronic states, 4 runs (100 to 108 atoms): 37 to 750 s each on 16 vCPUs (AMD EPYC, Intel Xeon).", "a search for a fragment's poses with the learned potential PET-MAD (92 atoms): 610 s on 16 vCPUs (AMD EPYC).", "a search for a fragment's poses among spectators with the learned potential PET-MAD (108 atoms): 738 s on 16 vCPUs (AMD EPYC).", "r²SCAN+rVV10 single point on a slab in our DFT code, with a search for lower electronic states, 2 runs (100 to 108 atoms): 185 to 417 s each on 16 vCPUs (Intel Xeon).", "optB88-vdW single point on a slab in our DFT code, with a search for lower electronic states, 2 runs (100 to 108 atoms): 56 to 61 s each on 16 vCPUs (AMD EPYC, Intel Xeon).", "RPBE single point on a slab in our DFT code, with a search for lower electronic states, 2 runs (100 to 108 atoms): 45 to 50 s each on 16 vCPUs (AMD EPYC).", "rev-vdW-DF2 force constants of an adsorbate by finite differences in our DFT code, 2 runs (108 atoms): 440 to 483 s each on 16 vCPUs (AMD EPYC, Intel Xeon)."]}